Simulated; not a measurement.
{"formula": "FeCoGaAl", "space_group": "I-4m2", "property": "altermagnetism and spin splitting", "method": {"name": "r²SCAN", "program": "dft", "known_error": "Its classing of a given order agreed with a second analysis for all 137 antiferromagnets in our tests, so it is as sure as the calculated order and structure."}, "notes": ["In the calculated order, spins are opposed in all of the Co–Fe pairs at 2.76 Å and in none at 3.16 Å. The real crystal's pattern can be another.", "The remaining notes are on the crystal's structure and ground state.", "r²SCAN puts the magnetic metals Cr, Fe and Co too low in energy beside many of their compounds, so one that has been made can seem unstable, most of all where that element is among its competing phases.", "r²SCAN can give a metal moments that are too large, or that the real one lacks, and can choose the wrong order."], "caution": "The crystal's structure or ground state is in some doubt; see the notes after the results.", "values": {"is_altermagnet": false, "largest_spin_moment_within_a_sphere_μB": 2.1}, "structure": {"cell": {"a": 3.903, "c": 6.315}, "sites": [["Fe", "2a", 0, 0, 0], ["Co", "2b", 0, 0, 0.5], ["Ga", "2c", 0, 0.5, 0.25], ["Al", "2d", 0, 0.5, 0.75]], "relaxed_in": "r²SCAN", "starting_structure": "a calculated one from the Alexandria database"}, "ground_state": {"method": "r²SCAN", "program": "dft", "energy_above_hull_meV_per_atom": 101, "magnetic_order": "antiferromagnetic"}, "notes_on_the_results": {"notes": ["It isn't an altermagnet, since a translation takes one spin's atoms to the other's, which makes the two spins' bands the same at every k-point. None of the orders that were searched is one.", "The remaining notes are on the crystal's structure and ground state.", "The crystal's relaxation began in space group F-43m with 4 atoms in the primitive cell, and didn't keep that symmetry.", "Against the structure on which the magnetic orders were first compared, the lowest one's relaxation strains the crystal by up to 9.7%."]}}